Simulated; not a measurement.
{"formula": "Sc3PoI7", "space_group": "P3m1", "property": "relaxed structure and formation energy", "method": {"name": "r²SCAN+rVV10", "program": "our DFT code", "known_error": "On layered crystals in our tests, it missed measured formation enthalpies by 0.08 eV per atom and volumes by 1.9% on average."}, "notes": ["The values with spin–orbit coupling rest on a further run, with no atom moved. All the others leave it out. In our tests on six compounds, our DFT code and VASP differed by 0.01 eV per atom on average in the coupling's effect on the formation energy.", "The hull is built from a list of measured and predicted phases of these elements, in the same method. Most of those were relaxed by a learned potential and then loosely by DFT, which in a few left the potential's cell as it was.", "In our tests the cohesive energies of 22 transition metals missed by 0.4 eV per atom on average, and a compound carries its elements' errors in proportion.", "Without spin–orbit coupling, which lowers free atoms of Tl, Pb, Bi and Po, the cohesive energy is too high.", "The density takes Po's mass number as 209.", "A label such as I1 counts that element's sites, in the structure's order.", "Our list of phases has no other structure of this formula, so none was compared.", "Nearly all the compounds of Po from which the hull is built are copies of like elements' compounds, so a missing competing phase is likelier than usual.", "Polonium has no stable isotope, so this crystal is radioactive.", "Without spin–orbit coupling, the gap in r²SCAN+rVV10 of a compound of Pb, Bi or Po can be far wider than the real one, as it is in PbTe and Bi₂Te₃.", "With spin–orbit coupling a gap in r²SCAN+rVV10 is usually too narrow, so it needn't be nearer the real one than the gap without."], "values": {"formation_energy_eV_per_atom": -1.38, "energy_above_hull_meV_per_atom": 8, "cohesive_energy_eV_per_atom": 3.68, "band_gap_eV": 1.75, "gap_is_direct": false, "least_direct_gap_eV": 1.77, "density_g_per_cm3": 5.08, "volume_Å3_per_atom": 36.59, "magnetic_order": "none", "formation_energy_with_spin_orbit_eV_per_atom": -1.348, "band_gap_with_spin_orbit_eV": 1.3, "least_direct_gap_with_spin_orbit_eV": 1.32, "dimensions_of_bonding": 2, "is_polar": true, "nearest_neighbours_Å": {"Sc–I": 2.89, "Sc–Po": 2.92}, "neighbours": {"Sc": "5 I (4 at 2.89 and 1 at 3.02 Å) and 1 Po at 2.92 Å", "Po": "3 Sc at 2.92 Å", "I1": "3 Sc at 3.02 Å", "I2": "2 Sc at 2.89 Å (95° apart)", "I3": "2 Sc at 2.89 Å (87° apart)"}, "shortest_distances_of_other_pairs_Å": {"Sc–Sc": 4.0}, "lowest_mixture_of_other_formulas": [{"formula": "ScI3", "space_group": "R-3", "share_of_atoms": 0.849, "formation_energy_eV_per_atom": -1.437, "structure_is_by_analogy": true}, {"formula": "Sc2Po3", "space_group": "Fddd", "share_of_atoms": 0.151, "formation_energy_eV_per_atom": -1.113, "structure_is_by_analogy": true}], "energy_above_that_mixture_meV_per_atom": 8}, "structure": {"cell": {"a": 8.255, "c": 6.82}, "sites": [["Sc", "3d", 0.1613, 0.8387, 0], ["Po", "1a", 0, 0, 0.2616], ["I", "1b", "1/3", "2/3", 0.7439], ["I", "3d", 0.4978, 0.5022, 0.2348], ["I", "3d", 0.8347, 0.1653, 0.7501]], "relaxed_in": "r²SCAN+rVV10", "before_relaxation": {"source": "a guess, made by putting other elements into a structure that a learned potential had relaxed, and scaling its cell", "space_group": "P3m1", "cell": {"a": 8.534, "c": 7.728}, "sites": [["Sc", "3d", 0.16, 0.84, 0], ["Po", "1a", 0, 0, 0.222], ["I", "1b", "1/3", "2/3", 0.7678], ["I", "3d", 0.4956, 0.5044, 0.2095], ["I", "3d", 0.8371, 0.1629, 0.7731]]}}, "notes_on_the_results": {"notes": ["DFT reaches this structure both by itself and after a learned potential has taken the relaxation's first steps. No distortion of lower symmetry was looked for, except any that an order of spins or orbitals brings, so the crystal may be unstable against one.", "Through its 5 I, Sc shares edges with 2 Sc, and corners with 2 Sc (Sc–I–Sc 87°). That count leaves out Po.", "The strongest bonds, judged by their lengths, form layers, and the shortest contact between those is Po–I at 4.09 Å.", "The formation energy is relative to hcp Sc (ferromagnetic in r²SCAN+rVV10, unlike the real metal; the moments lower that metal by about 40 meV per Sc atom), simple cubic Po and solid I₂.", "No moments survive from a start with parallel spins.", "The band gap is indirect, from Γ to A. The least direct gap lies at Γ."]}, "run_times": {"relaxation_and_ground_state": ["The learned potential PET-MAD, first guess at the structure, which DFT may not use (11 atoms): 9 s on 4 vCPUs (Intel Xeon).", "Our DFT code, r²SCAN+rVV10 single point, 3 runs (11 atoms): from 45 s (18 k-points) to 1.9 min (36 k-points, spin-polarised) on 4 vCPUs (Intel Xeon), summing to 4.3 min.", "Our DFT code, r²SCAN+rVV10 relaxation, 3 runs (11 atoms): from 2.1 min (18 k-points, 5 steps) to 8.6 min (36 k-points, 12 steps) on 4 vCPUs (Intel Xeon), summing to 15 min.", "Our DFT code, r²SCAN+rVV10 relaxation (11 atoms, 150 k-points, 2 steps): 48 s on 16 vCPUs (Intel Xeon).", "Our DFT code, r²SCAN+rVV10 single point with band energies (11 atoms, 36 k-points, bands at 50 k-points): 45 s on 16 vCPUs (Intel Xeon).", "Our DFT code, r²SCAN+rVV10 single point with band energies (11 atoms, 36 k-points, bands at 8 k-points): 43 s on 4 vCPUs (Intel Xeon).", "Our DFT code, r²SCAN+rVV10+SOC single point with band energies, 2 runs (11 atoms, 18 k-points): 83 s (bands at 10 k-points) and 8.9 min (with a search for the band edges over many further k-points) on 16 vCPUs (Intel Xeon).", "Together these used 4.5 vCPU-hours."]}}